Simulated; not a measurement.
{"formula": "Ba2Sr(PO4)2", "space_group": "R-3m", "property": "large polarons", "method": {"name": "r²SCAN, by Fröhlich's model and Feynman's solution of it, from the band masses, the Born charges and the vibrations at Γ", "program": "dft", "known_error": "In our tests on six simple semiconductors and halides, the electrons' coupling lay within 20% of the value that follows from measurements in five (listed by Devreese, arXiv:cond-mat/0004497) and was half of it in CuCl (whose measured phonon we took from memory), and holes, edges of d or f bands and compounds of Pb, Bi or Po weren't tested."}, "notes": ["Masses are in electron masses, at the polar phonons' energy from each band edge, and α is the Fröhlich coupling. The model leaves out short-range forces, which can trap a carrier whatever its α.", "Here k is in the reciprocal vectors of the cell that is given.", "The remaining notes are on the crystal's structure and ground state.", "The gap in r²SCAN is typically 20 to 30% too narrow, by our tests."], "caution": "Some of these results are doubtful; see the notes after them.", "structure": {"cell": {"a": 5.547, "c": 20.773}, "sites": [["Ba", "6c", 0, 0, 0.2072], ["Sr", "3a", 0, 0, 0], ["P", "6c", 0, 0, 0.4035], ["O", "6c", 0, 0, 0.33], ["O", "18h", 0.1521, 0.8479, 0.5712]], "relaxed_in": "r²SCAN", "starting_structure": "a calculated one from the Materials Project"}, "values": {"electron_frohlich_coupling": 7.18, "electron_polaron_binding_meV": null, "electron_polaron_mass_m_e": null, "hole_frohlich_coupling": 12.2, "hole_polaron_binding_meV": null, "hole_polaron_mass_m_e": null, "mean_longitudinal_polar_phonon_meV": 30}, "ground_state": {"method": "r²SCAN", "program": "dft", "energy_above_hull_meV_per_atom": 9, "magnetic_order": "none"}, "notes_on_the_results": {"notes": ["ε∞ is 3.07 and ε₀ is too large to be sure of, and 1/ε∞ − 1/ε₀, as a mean over directions, is 0.306. The longitudinal polar modes that screen most lie between 7 and 135 meV. One mean stands for them only roughly.", "Electrons, at a point near k = (0.18, 0, 1.47): the conductivity mass is 0.93, and α uses ⟨√m⟩² = 0.94. Summed over the polar modes, α is 7.18, and with a mean phonon of 30 meV the length √(ħ/2mω) is 11.7 Å. The polaron is bound by 248 meV, and its mass is 17. The polaron's binding and mass count as no value, since so strongly coupled a carrier may well trap itself and hop, which a large polaron's model doesn't describe.", "Holes, at the zone-boundary point k = (0, 0, 1.5): the conductivity mass is 2.6, and α uses ⟨√m⟩² = 2.7, over 2 bands. Summed over the polar modes, α is 12.24, and with a mean phonon of 30 meV the length √(ħ/2mω) is 6.9 Å. The polaron is bound by 556 meV, and its mass is 1400. With the band's anisotropy, the coupling is taken to add to the polaron's mass as α = 13.78 would in a round band. The bands' mixing, which is left out, would make the polaron heavier. By direction and band, the masses run from about 1.3 to 6.3 or more, so one mass stands for them only roughly. The polaron's binding and mass count as no value, since so strongly coupled a carrier may well trap itself and hop, which a large polaron's model doesn't describe.", "The lowest vibration at Γ, at 22 cm⁻¹, is too near zero to tell whether the crystal would distort."]}, "run_times": {"this_property": ["r²SCAN DFPT Γ-point phonons, permittivity and Born charges with their ground state (13 atoms, 4×4×4 k-mesh, further k-points of its own for the field's response): 22 s on 16 vCPUs (Intel Xeon).", "r²SCAN single point with band energies (13 atoms, 4×4×4 k-mesh, bands at 197 k-points): 13 s on 16 vCPUs (Intel Xeon).", "r²SCAN single point with band energies, 2 runs (13 atoms, 4×4×4 k-mesh): 12 s (bands at 1 k-point) and 22 s (bands at 56 k-points) on 4 vCPUs (Intel Xeon).", "Together these used 12 vCPU-minutes."]}}